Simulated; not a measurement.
{"formula": "Co2PdTa4Se12", "space_group": "C2/m", "property": "pair of antisites", "of": {"defect": "Co and Pd on each other's sites", "charge": 0}, "method": {"name": "r²SCAN+rVV10 supercell, relaxed in a fixed cell", "program": "dft", "known_error": "It wasn't checked against measurement; in our tests larger cells changed it by up to 0.52 eV, and may change it by more where the two atoms aren't neighbours or leave their sites."}, "notes": ["Two nearby atoms of unlike elements, from among Co, Pd and Ta, were exchanged in a supercell of 95 atoms that repeats every 10.8 Å, and all atoms were relaxed in the fixed cell.", "An element's sites are numbered in the order in which the structure lists them.", "The values leave out spin–orbit coupling."], "caution": "The crystal's structure or ground state is in some doubt; see the notes after the results.", "values": {"energy_to_exchange_two_nearby_atoms_eV": 0.9}, "structure": {"cell": {"a": 13.116, "b": 3.411, "c": 19.249, "beta": 109.3}, "sites": [["Co", "4i", 0.2317, 0, 0.2838], ["Pd", "2a", 0, 0, 0], ["Ta", "4i", 0.2543, 0, 0.5942], ["Ta", "4i", 0.3744, 0, 0.8489], ["Se", "4i", 0.0324, 0, 0.8821], ["Se", "4i", 0.1312, 0, 0.4505], ["Se", "4i", 0.1928, 0, 0.0742], ["Se", "4i", 0.1834, 0, 0.7631], ["Se", "4i", 0.3813, 0, 0.3942], ["Se", "4i", 0.399, 0, 0.719]], "relaxed_in": "r²SCAN+rVV10", "starting_structure": "a calculated one from the Materials Project"}, "ground_state": {"method": "r²SCAN+rVV10", "program": "dft", "energy_above_hull_meV_per_atom": 0, "magnetic_order": "none"}, "notes_on_the_results": {"notes": ["The cheapest pair is Co–Pd (5.30 Å), whose exchange takes 0.90 eV.", "The mean distance to the atoms that were nearest to each site goes from 2.39 to 2.51 Å with Pd on Co's site (5 Se) and from 2.45 to 2.34 Å with Co on Pd's site (4 Se).", "The exchanged atoms' moments: Co +1.2 μB, against +0.0 on its own site. Each is counted in a sphere whose size follows the atom's shortest bond, so part of a change can come from that. It has a moment of 1.03 μB.", "A learned potential (PET-OMat) gave DFT its first guesses, and found no other low minimum by pushing the atoms around this pair, leaving aside any in which it goes back. Also relaxed: Co–Ta1 (2.86 Å), 0.93 eV higher; Co–Ta2 (3.00 Å), 1.56 eV higher. That comparison is only on the relaxation's coarser k-points. Further pairs were relaxed only with that potential, which puts Pd–Ta2 (3.30 Å) and Pd–Ta1 (7.59 Å) higher, though it can misrank them.", "The remaining notes are on the crystal's structure and ground state.", "The ground state's bands, in r²SCAN+rVV10, touch or overlap only slightly, and that functional can close a real gap."]}, "run_times": {"this_property": ["The learned potential PET-OMat, relaxations of a supercell with an antisite pair (95 atoms, 5 defect positions): 61 s on 16 vCPUs (AMD EPYC).", "r²SCAN+rVV10 relaxation in a fixed cell, 3 runs (95 atoms, 9 k-points): from 8 s (5 steps) to 17 s (spin-polarised, 7 steps) on one H100 GPU, summing to 34 s.", "r²SCAN+rVV10 relaxation in a fixed cell, 3 runs (95 atoms, 9 k-points): from 1.9 min (5 steps) to 8.4 min (spin-polarised, 7 steps) on 16 vCPUs (AMD EPYC), summing to 13 min.", "r²SCAN+rVV10 single point, 6 runs: from 87 s (19 atoms, 375 k-points) to 17 min (95 atoms, 75 k-points, spin-polarised) on 16 vCPUs, summing to 37 min.", "r²SCAN+rVV10 single point (19 atoms, 45 k-points): 17 s on 4 vCPUs (AMD EPYC 9R45).", "Together these used 14 vCPU-hours and 34 s of an H100.", "Its runs, timed or not, include those on the perfect crystal."]}}